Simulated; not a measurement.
{"material": "bilayer PdTeI₂", "family": "bilayers of layered halides, oxides and other crystals", "design": {"layer": "PdTeI2"}, "joint": "bilayer PdTeI₂", "method": "Two layers in vacuum, at 0 K, with their atoms and lattice relaxed in r²SCAN+rVV10 (PAW, 500 eV, and 700 eV for the lattice). They are also pressed up to 1.2 Å closer and relaxed again, and the lower minimum is kept. Stiffnesses are those between the layers' centres of mass, with each plane of atoms free to move as a whole, and that for shear is the mean of two directions. The parted layers keep the joint's lattice. Where a crystal has two unlike gaps that alternate, only one is calculated. Band gaps are found on a k-mesh, where any spin–orbit shift is r²SCAN's, and any shift to HSE06 is interpolated from a mesh that may be coarser. Energies and forces have no spin–orbit coupling or dipole correction. No other stacking, magnetic order or charge-density wave is sought.", "check_against_measurements": {"summary": "The gap was compared with those of 43 bulk crystals (Crystallography Open Database), 36 of them with halogens outermost. On the 40 that gave a value it was 0.02 Å too wide on average, and 0.11 Å off in a change between two of them, against 1.0 Å for predicting none. Only three had gaps under 2 Å, which came out about 0.16 Å too narrow, and without them the error is 0.09 Å against 0.46. All but one had at most 8 atoms in a layer's cell, as only half of the list does. The comparison leaves out hydroxides, which are unchecked, and five layers with pnictogens outermost that had been compared earlier, one of which was 1.1 Å wider than its bulk crystal. The stiffnesses were compared with 13 crystals' each, nearly all from a bulk crystal's elastic constants or vibrations, which needn't be a bilayer's. A change in the shear stiffness was off by a factor of 2.3, against 2.7 for predicting none, and one in the normal stiffness by a factor of 2.6, which is no better than predicting none. Without that same pnictogen the factors are 1.5 and 1.9. The work of separation is unchecked.", "properties": {"gap between the layers": {"bar": "met", "least_change_taken_as_resolved": "0.35 Å"}}, "failed": {"normal stiffness": "an error in a change of 0.96 in the logarithm, against a bar of 0.25 and 0.88 for predicting no change"}}, "start": "The layers began as they lie in a library's structure of the crystal, in space group 2, which a learned potential had relaxed. Their gap began at 2.44 Å. Once relaxed, they were pressed 1.2 Å closer and relaxed again, which led to the same energy, within 0.002 J/m².", "spins": "The calculation has no spin polarisation, since parallel spins didn't lower the energy of one layer, as it began, by over 5 meV a cell.", "k_mesh": [13, 8], "values": {"normal_stiffness_GPa_per_nm": 36.2, "breathing_mode_per_cm": 19.4, "breathing_mode_share_of_rigid_motion": 0.91, "shear_stiffness_GPa_per_nm": 16.0, "shear_modes_per_cm": [11.0, 12.9], "gap_between_outermost_nuclei_angstrom": 1.389, "nearest_atoms": "I–I", "nearest_distance_angstrom": 3.82, "work_of_separation_J_per_m2": 0.307, "rigid_pull_angstrom_and_J_per_m2": [[-0.3615, 0.0379], [-0.1815, 0.0081], [-0.0015, 0.0], [0.1785, 0.0057], [0.3585, 0.0197], [0.5385, 0.0383], [0.7185, 0.0592], [0.8985, 0.0807], [1.0785, 0.1019]], "one_layer_as_it_lies_in_the_joint": {"method": "HSE06 plus r²SCAN's spin–orbit shift", "band_gap_eV": 1.02}, "bilayer": {"method": "HSE06 plus r²SCAN's spin–orbit shift", "band_gap_eV": 0.73}}, "structure_before_relaxing": {"lattice_angstrom": [[4.0955, 0.0, 0.0], [-0.1432, 7.1179, 0.0], [0.0, 0.0, 32.4]], "symbols": ["Te", "Pd", "I", "Te", "Pd", "I", "I", "I", "Te", "Pd", "I", "Te", "Pd", "I", "I", "I"], "positions_angstrom": [[3.884, 0.08, 10.066], [3.721, 4.808, 11.186], [1.488, 6.674, 7.704], [1.604, 5.977, 12.619], [1.767, 1.248, 11.499], [3.722, 2.63, 12.963], [1.766, 3.427, 9.723], [3.857, 6.5, 14.981], [0.485, 3.108, 19.781], [0.465, 0.719, 20.901], [2.328, 2.584, 17.419], [2.444, 1.887, 22.334], [2.463, 4.276, 21.214], [0.323, 5.658, 22.677], [2.462, 6.455, 19.437], [0.601, 2.411, 24.696]], "layer": [0, 0, 0, 0, 0, 0, 0, 0, 1, 1, 1, 1, 1, 1, 1, 1]}, "structure": {"lattice_angstrom": [[4.1225, -0.0644, 0.0], [-0.256, 6.9846, 0.0], [0.0, 0.0, 30.24]], "symbols": ["Te", "Pd", "I", "Te", "Pd", "I", "I", "I", "Te", "Pd", "I", "Te", "Pd", "I", "I", "I"], "positions_angstrom": [[4.033, -0.261, 9.496], [3.719, 4.399, 10.658], [1.252, 6.229, 7.145], [1.504, 5.586, 12.082], [1.839, 0.923, 10.909], [3.709, 2.268, 12.406], [1.883, 3.044, 9.142], [4.052, 6.112, 14.426], [0.456, 3.293, 18.16], [0.377, 0.971, 19.333], [2.031, 2.703, 15.815], [2.305, 2.091, 20.745], [2.363, 4.416, 19.584], [0.077, 5.835, 21.1], [2.374, 6.546, 17.835], [0.708, 2.65, 23.096]], "layer": [0, 0, 0, 0, 0, 0, 0, 0, 1, 1, 1, 1, 1, 1, 1, 1]}, "run_times": ["r²SCAN+rVV10 single points, 2 runs (8 atoms): 12 to 33 s each on 16 vCPUs (AMD EPYC).", "r²SCAN+rVV10 relaxation of the lattice in the DFT code, 2 runs (16 atoms): 1,574 to 1,848 s each on 16 vCPUs (Intel Xeon).", "r²SCAN+rVV10 relaxation, 3 runs (8 to 16 atoms): 49 to 143 s each on 16 vCPUs (AMD EPYC).", "r²SCAN+rVV10 single points, 9 runs (16 atoms): 481 to 1,171 s each on 16 vCPUs (AMD EPYC, Intel Xeon).", "r²SCAN+rVV10 band edges, 4 runs (8 to 16 atoms): 21 to 118 s each on 16 vCPUs (AMD EPYC, Intel Xeon).", "r²SCAN spin–orbit band edges (8 atoms): 478 s on 16 vCPUs (Intel Xeon).", "HSE06 band edges, 2 runs (8 to 16 atoms): 423 to 8,511 s each on 16 vCPUs (AMD EPYC).", "r²SCAN spin–orbit band edges (16 atoms): 249 s on 60 vCPUs (AMD EPYC)."]}